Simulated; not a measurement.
{"series": "Core levels after adsorption of the compounds MCl5 on bare TiN(100)", "what_changes": "the central atom M", "about": "These values are gathered from the members' own records, and the series may have further members that aren't given here. A pair of members is compared in the methods that have both. The methods disagree on it if two put it in opposite orders, each by more than any stated margin, and it's otherwise too close to tell if one is within that margin. Signs are counted likewise. A percentage is null where the mean size is within the margin. Agreement between methods doesn't show that they're right.", "quantities": [{"quantity": "Cl 2p3/2 binding energy from the Fermi level, in eV", "methods_and_checks": ["Plane-wave PAW DFT in VASP 6.6.1, as the difference of total energies with and without a core hole, corrected on a surface for the hole's periodic images. Each functional takes the same structure, which r²SCAN+rVV10 in our DFT code relaxed, mostly from a learned potential's proposal. Each element's binding energies are tied to one measured line, so the functionals' agreement on their size shows little, and it's their changes between members that test them. The runs have a frozen core, and on our test molecules r²SCAN's 2p shifts of Al, Si, P and S were on average 6 to 7% larger than all-electron PySCF's, by up to 0.6 eV, and some metals' were off by as large a share or more. A small shift whose initial- and final-state parts nearly cancel can be off by a larger one. A member with unlike atoms of an element gives the sort that its note names. Unless the quantity names an element, that atom can be of another element from one member to the next, as the one that binds comes first. Outside metals each face has its own zero, its vacuum level, so a change of binding energy between faces includes that of their potentials, and spectra wouldn't show it as it stands. Members can differ in their site and coverage, and their own records have the known errors."], "members": [{"member": "MoCl5", "note": "2p3/2 of Cl in MoCl5, bonded to Mo, and to Ti of the surface; its sort is unchecked against measurements", "r²SCAN": 198.85, "RPBE": 198.83, "PBEsol": 198.83}, {"member": "TaCl5", "note": "2p3/2 of Cl in TaCl5, bonded to Ta, and to Ti of the surface; its sort is unchecked against measurements", "r²SCAN": 199.31, "RPBE": 199.28, "PBEsol": 199.28}, {"member": "WCl5", "note": "2p3/2 of Cl in WCl5, bonded to W, and to Ti of the surface; its sort is unchecked against measurements", "r²SCAN": 199.13, "RPBE": 199.1, "PBEsol": 199.09}], "agreement": {"margin": 0.1, "all methods": {"on_each_member's_sign": {"agree": 3, "disagree": 0}, "on_each_pair's_order": {"agree": 3, "disagree": 0}}, "RPBE against r²SCAN": {"on_each_member's_sign": {"agree": 3, "disagree": 0}, "on_each_pair's_order": {"agree": 3, "disagree": 0}, "mean_difference": -0.0267, "mean_absolute_difference_as_percent_of_the_mean_size": 0.0, "mean_absolute_difference_in_changes_between_members_as_percent_of_their_mean_size": 2.2}, "PBEsol against r²SCAN": {"on_each_member's_sign": {"agree": 3, "disagree": 0}, "on_each_pair's_order": {"agree": 3, "disagree": 0}, "mean_difference": -0.03, "mean_absolute_difference_as_percent_of_the_mean_size": 0.0, "mean_absolute_difference_in_changes_between_members_as_percent_of_their_mean_size": 4.3}}}, {"quantity": "shift from the substrate's own line, of a surface atom that the species has changed, in eV", "methods_and_checks": ["Plane-wave PAW DFT in VASP 6.6.1, as the difference of total energies with and without a core hole, corrected on a surface for the hole's periodic images. Each functional takes the same structure, which r²SCAN+rVV10 in our DFT code relaxed, mostly from a learned potential's proposal. Each element's binding energies are tied to one measured line, so the functionals' agreement on their size shows little, and it's their changes between members that test them. The runs have a frozen core, and on our test molecules r²SCAN's 2p shifts of Al, Si, P and S were on average 6 to 7% larger than all-electron PySCF's, by up to 0.6 eV, and some metals' were off by as large a share or more. A small shift whose initial- and final-state parts nearly cancel can be off by a larger one. A member with unlike atoms of an element gives the sort that its note names. Unless the quantity names an element, that atom can be of another element from one member to the next, as the one that binds comes first. Outside metals each face has its own zero, its vacuum level, so a change of binding energy between faces includes that of their potentials, and spectra wouldn't show it as it stands. Members can differ in their site and coverage, and their own records have the known errors."], "members": [{"note": "2p3/2 of surface Ti bonded to 5 N, and to Cl of the species; its sort is unchecked against measurements", "r²SCAN": 0.2, "RPBE": 0.17, "PBEsol": 0.16}, {"note": "2p3/2 of surface Ti bonded to 5 N, and to Cl of the species; its own record has a doubt; its sort is unchecked against measurements"}]}]}